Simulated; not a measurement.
{"formula": "CuHg2AlTe4", "space_group": "Pmn2_1", "property": "point defect", "of": {"defect": "Fe on Cu's site"}, "method": {"name": "DD-RSH-CAM supercell at one k-point, with the atoms held where r²SCAN+rVV10 left them after a search in PBEsol, and corrected for its size", "program": "VASP 6.6.1, with our DFT code for the band gap and the permittivities, and pydefect 0.10.1 for the correction", "known_error": "Only four levels of V to Ni in semiconductors were checked, which were 0.5 eV from measured ones on average and up to 1.2."}, "notes": ["Those differ slightly, which adds to the error of any difference between the runs, and can by itself fail a check.", "Where Fe has a partly filled d or f shell, its levels are less sure, since its structures and spins come from semilocal functionals, and a hybrid too can misplace such a shell.", "Only the nearest neighbours are listed, so longer bonds may be left out.", "The remaining notes are on the crystal's structure and ground state.", "The ground state's two gaps alone don't show whether spin–orbit coupling has inverted the bands.", "r²SCAN+rVV10 puts Cu's and Ag's filled d levels too high, so such a compound's gap is typically 0.6 to 1.1 eV too narrow, and can close.", "With spin–orbit coupling a gap in r²SCAN+rVV10 is usually too narrow, unless the bands are inverted, so it needn't be nearer the real one than the gap without."], "caution": "Some of these results are doubtful; see the notes after them.", "structure": {"cell": {"a": 8.758, "b": 7.67, "c": 7.291}, "sites": [["Cu", "2a", 0, 0.1577, 0], ["Hg", "4b", 0.2475, 0.3282, 0.4918], ["Al", "2a", 0, 0.8324, 0.4999], ["Te", "2a", 0, 0.1446, 0.6475], ["Te", "2a", 0, 0.8524, 0.1398], ["Te", "4b", 0.244, 0.3191, 0.1053]], "relaxed_in": "r²SCAN+rVV10", "starting_structure": "a calculated one from the Alexandria database"}, "values": {"host_band_gap_eV": 1.32, "stable_charges": [1, 0], "further_charges_may_be_stable": true, "transition_levels": [{"charges": "+1/0", "above_valence_band_eV": null, "below_conduction_band_eV": null}]}, "ground_state": {"method": "r²SCAN+rVV10", "program": "our DFT code", "energy_above_hull_meV_per_atom": 7, "magnetic_order": "none"}, "notes_on_the_results": {"notes": ["Charges from +3 to −1 were calculated, in a supercell of 48 atoms whose images lie 10.6 Å apart. There, at one mean-value k-point, away from Γ, VASP relaxed 23 defect structures with PBEsol, and then, with r²SCAN+rVV10, the best at each charge that the defect held. A relaxation stops, often at its first step in the second functional, once it is predicted to gain under 4 meV more in the first or 8 meV in the second, and that gain is counted. One that runs out of steps may have up to 50 meV left. The size correction (after Kumagai and Oba) uses a static permittivity of 13.6 to 15.5 by axis, from our DFT code's perturbation theory with r²SCAN. That functional gives this crystal a direct gap of only 0.54 eV, so the permittivity is a rough one, from a coarse k-mesh that avoids the points of high symmetry.", "VASP then ran DD-RSH-CAM on four of the defect's structures and on the perfect cell, with the atoms held. Those are the states that were stable in r²SCAN or might become so, with any other spin that lay lowest in PBEsol but that neither of the two could hold, and the hybrid hasn't tested any other charge. The valence-band top is the perfect cell's highest level, moved by r²SCAN's step from its k-point to the true top, and the gap of 1.3 eV is DD-RSH-CAM's by our DFT code. These values leave out spin–orbit coupling, which narrows the ground state's gap by 0.19 eV. DD-RSH-CAM's share of exact exchange falls from 100% at short range to 9% at long range, which is the inverse of the crystal's electronic permittivity, and is half way between at 0.4 Å. In our tests DD-RSH-CAM gives Cu₂O its measured gap, but makes those of CuCl, CuBr and CuI 0.5 to 0.8 eV too wide.", "As the Fermi level rises through the gap, the defect's charge goes from +1 to 0. (+1/0) isn't settled: at a charge of 0, a further electron may well be held like the one before it, but this method can't show by how much. It isn't known whether the defect can turn negative.", "Counting from the valence-band top, the study from r²SCAN+rVV10's energies, in HSE06's gap of 1.0 eV, has (+1/0) at 0.67 eV. That puts (+1/0) 0.34 eV below HSE06's conduction-band bottom.", "At a charge of +1, with four unpaired electrons and 98% of the atoms' spin on one Fe, it has 4 Te at 2.62 to 2.66 Å, where Cu had 4 Te at 2.55 to 2.59 Å.", "In DD-RSH-CAM some of the charge is in a band at a charge of +3 and +2, so those are left out.", "These further numbers aren't settled. By DD-RSH-CAM's own states, at +3, +2, +1 and 0, (+1/0) lies 0.51 eV inside the conduction band. The energy of so spread an electron depends on the cell. At its one k-point, the perfect crystal's lowest empty level lies 0.73 eV above the conduction-band bottom, and the electron gains up to 0.15 eV by exchange with itself."]}, "run_times": {"this_property": ["Our DFT code, r²SCAN DFPT permittivity and Born charges with their ground state (16 atoms, 96 k-points, further k-points of its own for the field's response): 2.9 min on 16 vCPUs (AMD EPYC).", "Our DFT code, RPA@r²SCAN dielectric matrix at one q-point with its ground state (16 atoms, 2 k-points, 2,043 empty bands, 150 eV screening cutoff): 53 s on 16 vCPUs (AMD EPYC).", "Our DFT code, DD-RSH-CAM single point (16 atoms, 36 k-points): 4.4 min on 32 vCPUs (Intel Xeon).", "Our DFT code, DD-RSH-CAM's screened stand-in single point with band energies (16 atoms, 36 k-points, bands at 1 k-point): 3.9 min on 32 vCPUs (Intel Xeon).", "Our DFT code, r²SCAN single point, 2 runs (16 atoms): 10 s (24 k-points) and 51 s (96 k-points) on 4 vCPUs.", "Our DFT code, r²SCAN single point with band energies, 2 runs (16 atoms): 12 s (54 k-points, bands at 4 k-points) and 19 s (48 k-points, bands at 74 k-points) on 16 vCPUs (Intel Xeon).", "Our DFT code, r²SCAN single point with band energies (16 atoms, 48 k-points, bands at 4 k-points): 52 s on 4 vCPUs (Intel Xeon Platinum 8488C).", "Our DFT code, HSE06 single point with band energies (16 atoms, 36 k-points, bands at 1 k-point): 3.7 min on 32 vCPUs (Intel Xeon).", "Our DFT code, HSE06 single point (16 atoms, 36 k-points): 1.9 min on 32 vCPUs (Intel Xeon).", "Our DFT code, r²SCAN DFPT permittivity and Born charges with their ground state (16 atoms, 3×3×3 k-mesh): 8.8 min on 16 vCPUs (AMD EPYC).", "Our DFT code, r²SCAN DFPT Γ-point phonons with their ground state (16 atoms, 3×3×3 k-mesh): 1.7 h on 16 vCPUs (AMD EPYC).", "pydefect, finite-size charge corrections, 27 runs: 2 to 5 s each on 4 vCPUs, summing to 66 s.", "Its runs, timed or not, include those on the perfect crystal, and the semilocal search for the defect's structures."]}}